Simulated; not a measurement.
{"title": "Dissociative adsorption, on bare Mo(110): B₂H₆ dissociates at its B–H bond", "sort": "dissociative adsorption", "process": "Steps of this sort occur in chemical vapour and atomic layer deposition. These molecules and this surface are one of many combinations that were calculated for comparison, and need not be a working process.", "equation": "B₂H₆ → H* + B₂H₅*", "notation": "A star marks what is bound to the surface.", "surface": "bare Mo(110)", "molecules": ["B₂H₆, diborane"], "series": [{"series": "on several surfaces: B₂H₆ dissociates at its B–H bond", "what_changes": "the surface", "here": "bare Mo(110)"}], "method": {"slab": "The slab was cut from the bulk crystal, with 4 atomic layers. The lowest 2 are held at the bulk's places. The cell has r²SCAN+rVV10's own lattice constants. For this record DFT relaxed all but the 32 held atoms of the slab's 64 (Mo₆₄), in a periodic cell of 10.89 by 10.89 Å at 109° (1.12 nm²) that is 25 Å high.", "dft": "Plane-wave PAW DFT in our DFT code, with a cutoff of 510 eV (around which the plane waves fade out), a 3×3 mesh of k-points centred on Γ, Gaussian smearing of 0.2 eV and a dipole correction. Each gas is one molecule in a box, at the same cutoff. Structures were converged on r²SCAN+rVV10's own forces, to 0.03 eV/Å unless a doubt says otherwise, by our optimiser, in which a learned potential only chooses the next point. Each energy is then a single point with a search for lower electronic states, magnetic ones included. The values in rev-vdW-DF2 and RPBE are such single points on r²SCAN+rVV10's structures, and not those methods' own minima or saddles. RPBE has no dispersion term, so can put a state that dispersion binds, as it does a large adsorbed molecule, far too high.", "search": "Paths were searched with the potential PET-MAD (PET-MAD-S 1.6, learned from r²SCAN without spin), with D3(BJ) added. From 2 choices of reacting atoms it relaxed 307 poses with the bonds half made, tried to climb from 29 of them to saddles, and drove the bonds from 30 other starts, and found 18 paths, repeats included. The choices were of these sorts: over one Mo atom; with the molecule's B brought to a Mo atom bonded to ten Mo, and its H to a Mo atom bonded to ten Mo. A second learned potential made 72 further searches for saddles and relaxed 200 poses of the adsorbed gas. 3 of the lowest paths were then tried in DFT. A path, or another reaction altogether, may exist.", "zero_point_terms": "They are harmonic, from the vibrations of 10 atoms at and around the reacting bonds, with all the others held. Each is for r²SCAN+rVV10's own states, and needn't suit a method whose value is between others.", "warnings": "The optimiser's points go through the program's interface for dynamics, which can warn of a trajectory's energy whenever the search jumps to an unrelated structure. A real change of electronic state at a given structure shows against its single point, and is then listed as a doubt."}, "known_errors": ["This sort of step missed our check against measurements. Against 10 barriers from the gas to the dissociation of H₂, CH₄ and NH₃ on elemental metals, derived from experiments, r²SCAN+rVV10 was off by 0.34 eV on average (55% of their mean size), and too low in 9. Of 24 differences over 0.3 eV between those cases, r²SCAN+rVV10 had the right sign in 24, and was off by 0.26 eV (35%) on average. Most of the references are for a rigid face, where ours relaxes. That of H₂ on Ru is on the way in from the gas, where ours is a later saddle. No precursor was checked.", "In 97 random steps of this kind, searched with one potential, a second search with twice the tries found a path more than 0.1 eV lower, or one with no barrier, in 16, where barriers averaged 0.9 eV. Three slower ones hadn't ended, and neither search can find a mechanism that wasn't among its routes.", "On our structures, mostly of non-metals, VASP's single points repeated 133 of r²SCAN+rVV10's barriers to 0.008 eV on average (1% of their mean size), and 159 reaction energies to 0.012 eV (1%). A finer k-mesh moved such values by under 0.01 eV on average (under 1%), and by 0.17 eV at most.", "Energies are electronic ones, extrapolated to no smearing, with no zero-point, thermal or entropy terms and no spin–orbit coupling. They hold for this slab and coverage, and the slab's size wasn't varied for this case."], "reacting_bonds": {"where_the_product's_search_began": "with the molecule's B brought to a Mo atom bonded to ten Mo, and its H to a Mo atom bonded to ten Mo", "bonds_to_break": ["B65–H66"], "pairs_that_the_search_drew_together": ["B65–Mo52", "H66–Mo64"]}, "outcome": "No path for this step was found, so the barrier is unknown. One search ended thus: “It reacted in another way first.” The product is the lowest that a separate search with the potential found, relaxed by DFT.", "values": [{"quantity": "barrier", "definition": "No path was found.", "eV": null}, {"quantity": "adsorption energy", "definition": "The energy of the adsorbed complex less that of the reactants apart. It's negative where the gas binds, before it reacts. Only places near the reacting sites were searched.", "eV": {"r²SCAN+rVV10": -1.25, "rev-vdW-DF2": -1.1, "RPBE": -0.5}, "agreement": "The slab's 2 methods with dispersion agree on the sign, and span 0.15 eV, or 12% of r²SCAN+rVV10's value. RPBE, without dispersion, has the same sign as r²SCAN+rVV10.", "zero_point_term_to_add_eV": {"r²SCAN+rVV10": -0.08}}, {"quantity": "reaction energy", "definition": "The energy of the surface after the step less that of the reactants apart. It's negative where the step releases energy.", "eV": {"r²SCAN+rVV10": -2.07, "rev-vdW-DF2": -1.84, "RPBE": -1.14}, "agreement": "The slab's 2 methods with dispersion agree on the sign, and span 0.23 eV, or 11% of r²SCAN+rVV10's value. RPBE, without dispersion, has the same sign as r²SCAN+rVV10.", "zero_point_term_to_add_eV": {"r²SCAN+rVV10": -0.1}}], "states": {"about": "All of these are r²SCAN+rVV10's, unless a key names another method. An atom's number is its place in the cell, and a bonded neighbour is any atom within about 1.3 times the sum of the covalent radii, which at a saddle can be a mere contact. Energies count from the surface before the step, with any arriving gas far away. Stiff vibrations are the harmonic ones above 1300 cm⁻¹, of the atoms around the reacting bonds alone. Where a molecule has no bound empty level, its LUMO is a state of its box. A d band's centre is taken from 10 eV below the Fermi level to 5 eV above. The dipole is the whole cell's, and is positive where its positive end is on top.", "in_order": [{"state": "the surface before the step", "is": "a minimum", "bonded_neighbours_Å": {"Mo52": "10 Mo at 2.65 to 3.14", "Mo64": "10 Mo at 2.65 to 3.15"}, "bader_charges_e": {"Mo52": -0.07, "Mo64": -0.07}, "work_function_eV": 4.74, "d_band_centres_from_the_fermi_level_eV": {"Mo52": -0.34, "Mo64": -0.34}, "dipole_e_Å": 0.08}, {"state": "the arriving gas", "is": "a molecule of B₂H₆", "lengths_Å": {"B65–H66": 1.19}, "stiff_vibrations_per_cm": [1714, 1884, 2027, 2184, 2597, 2612, 2690, 2705], "bonded_neighbours_Å": {"B65": "H68 1.19, H66 1.19, H71 1.31, H67 1.31, B69 1.75", "H66": "B65 1.19"}, "bader_charges_e": {"B65": 1.89, "H66": -0.61}, "homo_lumo_gap_eV": {"r²SCAN+rVV10": 6.54}}, {"state": "the adsorbed complex", "is": "a minimum off the path, the lowest that was found with the gas whole, which may lie at another site", "energy_eV": -1.25, "lengths_Å": {"B65–H66": 1.37, "H68–Mo64": 1.8, "H66–Mo52": 1.8}, "stiff_vibrations_per_cm": [1486, 1582, 1715, 1756, 2044, 2152, 2587, 2689], "bonded_neighbours_Å": {"Mo52": "H66 1.80, B65 2.36, 10 Mo at 2.70 to 3.16", "Mo64": "H68 1.80, B65 2.34, 10 Mo at 2.70 to 3.16", "B65": "H67 1.36, H66 1.37, H68 1.38, H71 1.39, B69 1.81, Mo64 2.34, Mo52 2.36", "H66": "B65 1.37, Mo52 1.80", "H68": "B65 1.38, Mo64 1.80"}, "bader_charges_e": {"Mo52": 0.19, "Mo64": 0.2, "B65": 1.02, "H66": -0.45, "H68": -0.42, "sum over the atoms from the gas": -0.51}, "work_function_eV": 4.78, "dipole_e_Å": 0.04, "other_bonds_since_the_reactants": "Mo52–H66, Mo64–B65 and Mo64–H68 formed"}, {"state": "the surface after the step", "is": "a minimum", "energy_eV": -2.07, "lengths_Å": {"B65–H66": 3.0, "B65–Mo52": 3.48, "H66–Mo64": 1.93}, "stiff_vibrations_per_cm": [1385, 1472, 1598, 1930, 1974, 2089, 2584, 2683], "bonded_neighbours_Å": {"Mo52": "H66 2.05, 10 Mo at 2.65 to 3.14", "Mo64": "H66 1.93, B65 2.59, 10 Mo at 2.68 to 3.13", "B65": "H68 1.28, H67 1.35, H71 1.35, B69 1.78, Mo49 2.29, Mo61 2.35, Mo64 2.59", "H66": "Mo64 1.93, Mo63 2.00, Mo52 2.05"}, "bader_charges_e": {"Mo52": 0.13, "Mo64": 0.24, "B65": 0.77, "H66": -0.49, "sum over the atoms from the gas": -1.01}, "work_function_eV": 4.76, "dipole_e_Å": 0.06, "other_bonds_since_the_reactants": "Mo49–B65, Mo49–H68, Mo52–H66, Mo61–B65, Mo63–H66 and Mo64–B65 formed"}]}, "structures": {"about": "Positions in Å of the reacting groups and the atoms that hold them, with the vacuum along +z. The slab is periodic in its plane, so two bonded atoms may be printed a cell apart. The minima and saddles are r²SCAN+rVV10's.", "the surface before the step": "Mo49 3.63 5.13 12.59; Mo52 4.54 2.57 12.59; Mo61 0.91 5.13 12.59; Mo63 2.73 0.00 12.59; Mo64 1.81 2.57 12.58", "the surface after the step": "Mo49 3.62 5.12 12.65; Mo52 4.58 2.52 12.60; Mo61 0.89 5.12 12.62; Mo63 2.74 0.00 12.61; Mo64 1.80 2.57 12.64; B65 2.29 4.43 14.38; H66 3.10 1.63 13.70; H67 1.53 5.12 15.27; H68 3.48 4.85 14.55; B69 1.71 4.06 16.03; H70 2.48 4.25 16.92; H71 2.23 3.28 15.10; H72 0.60 3.64 16.20"}, "run_times": ["search for the step's paths with the learned potential PET-MAD and D3(BJ), 2 runs (72 atoms): 2,331 to 2,618 s each on 16 vCPUs (AMD EPYC).", "first guesses at the step's saddles with the learned potential PET-MAD and D3(BJ), 2 runs (72 atoms): 159 to 251 s each on 16 vCPUs (AMD EPYC, Intel Xeon).", "searches for saddles and their ends with a learned potential, and not DFT, 5 runs (72 atoms): 9 to 164 s each on one shared H100.", "turning groups about their bonds, with no energies: 2 s on 4 vCPUs (Intel Xeon).", "relaxations with a learned potential, and not DFT, 3 runs (72 atoms): 34 to 48 s each on one shared H100.", "checks of the proposed structures with the learned potential PET-MAD and D3(BJ), 3 runs (72 atoms): 25 to 181 s each on 8 vCPUs (AMD EPYC, Intel Xeon).", "r²SCAN+rVV10 relaxation in our DFT code, with the learned potential PET-MAD choosing the steps, 6 runs (64 to 72 atoms): 136 to 780 s each on 16 vCPUs (AMD EPYC, Intel Xeon).", "r²SCAN+rVV10 single point in our DFT code, with a search for lower electronic states, 6 runs (64 to 72 atoms): 494 to 1,276 s each on 16 vCPUs (AMD EPYC, Intel Xeon).", "r²SCAN+rVV10 relaxation of a molecule in our DFT code, with the learned potential PET-MAD choosing the steps (8 atoms): 33 s on 8 vCPUs (Intel Xeon).", "r²SCAN+rVV10 single point of a molecule in our DFT code, with a search for lower electronic states (8 atoms): 34 s on 8 vCPUs (Intel Xeon).", "r²SCAN+rVV10 search for saddles and their ends in our DFT code, with the learned potential PET-MAD choosing the steps, 2 runs (72 atoms): 9,439 to 54,248 s each on 16 vCPUs (Intel Xeon).", "search for the lowest product with the learned potential PET-MAD and D3(BJ) (72 atoms): 343 s on 16 vCPUs (AMD EPYC).", "rev-vdW-DF2 single point of a molecule in our DFT code, with a search for lower electronic states (8 atoms): 20 s on 8 vCPUs (AMD EPYC).", "RPBE single point of a molecule in our DFT code, with a search for lower electronic states (8 atoms): 12 s on 8 vCPUs (AMD EPYC).", "rev-vdW-DF2 single point in our DFT code, with a search for lower electronic states, 4 runs (64 to 72 atoms): 246 to 792 s each on 16 vCPUs (AMD EPYC, Intel Xeon).", "RPBE single point in our DFT code, with a search for lower electronic states, 4 runs (64 to 72 atoms): 235 to 880 s each on 16 vCPUs (AMD EPYC, Intel Xeon).", "r²SCAN+rVV10 force constants by finite differences in our DFT code, 4 runs (64 to 72 atoms): 388 to 3,512 s each on 16 vCPUs (AMD EPYC, Intel Xeon).", "r²SCAN+rVV10 force constants by finite differences in our DFT code (8 atoms): 192 s on 8 vCPUs (AMD EPYC)."]}